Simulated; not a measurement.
{"material": "amorphous C₅₁H₄₉ at 1.513 g/cm³", "family": "covalent amorphous films", "design": {"base": "C", "second": "H", "second_percent": 49, "third": null, "third_percent": 0, "fourth": null, "fourth_percent": 0, "packing": 67}, "nominal_atomic_percent": {"C": 51.0, "H": 49.0}, "method": "One cell of this glass, which learned potentials quenched from the melt and DFT then relaxed. One cell's values scatter about the glass's. Springs hindered gas molecules from forming while it was hot, and where there is Si they also hinder any O from bonding to C or H. The density is an input. So fast a quench leaves far more dangling bonds than a real film has, and the composition may really crystallise or unmix. VASP then calculated the cells in r²SCAN+rVV10 at one k-point, without spin. A cell counts as relaxed if no force is over 0.15 eV/Å. A learned potential proposes how the ions follow a strain or a field, and directions in which it slides are pinned. That can leave one cell's modulus a fifth too high. The moduli are Voigt's averages, an upper bound. Neighbours are counted within 0.4 Å of the sum of their covalent radii but not across four-membered rings, and their means are over the atoms other than hydrogen. The mean bond length averages each kind of bond's median, and leaves out bonds to hydrogen. The formation energy is from the elements' crystals and molecules, whose runs had their own cutoff and k-meshes, with no correction. The electrons' responses are plain r²SCAN's. The spectrum is of independent electrons on a finer mesh, with the empty bands raised by HSE06's shift. The index is at 633 nm, from ε∞ in a finite field, with that spectrum's dispersion. A defect's absorption can pull a cell's index below √ε∞.", "check_against_measurements": {"summary": "Against measurements on deposited films, at their measured densities, this method's mean error, and its root-mean-square error in a change, were: Young's modulus 15% high and 31% (9 cases, and 4 with no value); index 31% high and 76% (10 cases, and 7 with no value); dielectric constant κ 4% low and 23% (13 cases, and 1 with no value). Over amorphous materials of all sorts, they were 1% high and 2% for 50 bond lengths, and 1% high and 13% for 53 coordination numbers. The index did no better than predicting no change. No formation energy or thermal conductivity was compared.", "properties": {"Young's modulus": {"bar": "missed, with an error in a change of 31%, against a bar of 22% and 143% for predicting no change", "least_change_taken_as_resolved": "37%"}, "dielectric constant κ": {"bar": "missed, with an error in a change of 23%, against a bar of 15% and 40% for predicting no change", "least_change_taken_as_resolved": "27%"}, "mean bond length": {"bar": "missed, with an error in a change of 2.7% among films, against a bar of 2% and 22% for predicting no change", "least_change_taken_as_resolved": "4%"}, "mean coordination number": {"bar": "missed, with an error in a change of 13% (15% among films), against a bar of 10% and 69% for predicting no change", "least_change_taken_as_resolved": "17%"}}, "failed": {"refractive index": "an error in a change of 76%, against a bar of 3.5% and 18% for predicting no change"}}, "atoms_in_the_cell": {"C": 77, "H": 74}, "density_g_per_cm3": 1.513, "youngs_modulus_gpa": 52.237, "mean_coordination": 3.351, "mean_bond_length_angstrom": 1.452, "formation_energy_ev_per_atom": 0.057, "pressure_gpa": 3.458, "bulk_modulus_gpa": 49.467, "shear_modulus_gpa": 19.727, "hse06_gap_between_levels_at_gamma_ev": 0.667, "failures": ["It gave no response to a field. The electrons didn't reach self-consistency."], "structure_from_the_learned_potential": {"cubic_cell_side_angstrom": 10.313, "positions_angstrom": {"C": [[7.825, 0.926, 7.952], [6.37, 8.827, 2.669], [7.981, 6.116, 8.324], [2.523, 2.943, 2.05], [5.415, 1.011, 6.95], [7.275, 9.576, 3.41], [9.574, 5.444, 0.5], [10.101, 3.047, 5.683], [3.726, 2.32, 2.348], [3.75, 0.303, 4.766], [4.416, 4.444, 5.484], [4.168, 4.802, 9.554], [4.111, 0.779, 7.182], [7.796, 4.979, 9.137], [8.727, 1.304, 3.699], [1.783, 9.996, 8.893], [10.254, 7.326, 3.562], [1.11, 3.773, 9.234], [4.579, 5.94, 5.394], [4.363, 8.665, 1.094], [1.395, 5.025, 8.771], [8.237, 4.806, 4.11], [3.005, 3.929, 5.102], [3.737, 6.762, 6.403], [4.792, 6.183, 1.118], [8.849, 1.963, 7.528], [8.013, 10.273, 5.645], [7.342, 6.351, 7.153], [1.228, 9.674, 7.563], [4.675, 4.928, 0.524], [1.958, 5.364, 7.494], [1.762, 2.562, 0.937], [8.554, 1.176, 5.18], [4.116, 1.155, 1.666], [4.076, 3.461, 8.923], [8.268, 3.279, 0.485], [3.22, 0.568, 0.75], [1.13, 5.163, 6.213], [6.393, 1.502, 7.952], [6.349, 1.27, 2.667], [4.511, 7.962, 6.924], [0.983, 3.572, 0.308], [1.905, 4.938, 4.911], [8.06, 9.985, 7.12], [3.189, 5.975, 7.549], [0.438, 4.703, 1.114], [3.417, 8.274, 2.284], [8.495, 4.642, 10.26], [9.112, 2.075, 6.069], [7.69, 0.584, 2.832], [5.152, 7.939, 8.264], [1.944, 10.138, 6.317], [5.996, 2.413, 3.319], [0.084, 4.12, 6.439], [6.255, 8.823, 8.426], [7.371, 7.672, 6.572], [5.353, 0.532, 1.945], [3.186, 0.345, 6.152], [0.383, 7.691, 0.525], [7.61, 9.265, 4.753], [1.168, 9.742, 5.098], [4.643, 2.886, 3.323], [7.46, 7.938, 5.24], [7.211, 8.82, 7.454], [4.713, 7.342, 0.378], [4.608, 7.152, 9.267], [2.734, 9.165, 9.488], [3.472, 9.578, 0.255], [8.234, 7.545, 0.477], [2.091, 1.303, 0.32], [3.96, 5.955, 8.789], [4.168, 3.713, 4.272], [9.512, 6.8, 0.51], [8.395, 0.32, 1.489], [5.486, 9.454, 1.773], [1.371, 0.81, 9.553], [7.242, 5.314, 3.096]], "H": [[0.231, 10.103, 7.503], [4.917, 6.221, 2.19], [2.302, 5.866, 4.512], [8.251, 8.363, 10.07], [8.471, 3.215, 1.551], [0.497, 1.345, 9.224], [1.334, 7.183, 0.633], [6.841, 5.531, 6.655], [8.79, 2.347, 3.399], [1.494, 5.802, 9.515], [3.742, 0.886, 8.193], [0.56, 6.101, 6.11], [8.95, 1.191, 1.175], [7.01, 4.295, 8.83], [2.324, 3.883, 2.54], [0.996, 7.312, 3.305], [6.317, 5.613, 3.582], [10.13, 7.16, 4.628], [3.286, 3.383, 8.19], [3.979, 7.868, 3.123], [9.832, 8.298, 3.318], [4.999, 3.295, 8.38], [3.986, 2.669, 9.659], [2.883, 9.151, 2.634], [5.194, 8.347, 6.172], [9.118, 4.389, 3.625], [1.095, 0.247, 4.381], [8.054, 0.659, 8.988], [1.325, 2.948, 8.572], [8.111, 8.019, 1.451], [8.676, 6.871, 8.654], [0.407, 8.207, 9.874], [8.58, 2.937, 7.944], [9.697, 0.868, 3.437], [9.738, 6.557, 3.003], [3.778, 8.762, 7.038], [0.332, 8.482, 1.272], [8.941, 2.582, 10.294], [3.008, 0.508, 4.007], [4.912, 3.957, 6.319], [6.523, 2.576, 7.781], [6.296, 9.5, 9.27], [2.839, 8.176, 9.08], [2.699, 7.531, 1.953], [4.168, 9.626, 4.554], [6.977, 4.557, 2.364], [8.599, 5.579, 4.78], [7.451, 7.14, 4.519], [0.158, 9.426, 5.343], [5.813, 0.883, 5.952], [2.69, 3.038, 5.651], [1.187, 4.596, 4.164], [9.785, 4.308, 7.31], [6.694, 2.881, 3.989], [7.824, 4.034, 4.754], [2.887, 7.174, 5.852], [6.198, 7.787, 2.907], [7.359, 6.932, 0.299], [7.632, 6.162, 2.539], [5.965, 1.414, 8.953], [4.877, 4.04, 1.103], [9.091, 9.674, 7.325], [1.237, 5.416, 1.358], [0.312, 2.865, 4.748], [7.698, 0.03, 0.709], [9.815, 1.747, 7.987], [1.658, 8.916, 4.58], [9.12, 9.833, 1.618], [4.55, 1.01, 4.633], [0.129, 4.312, 2.091], [7.248, 2.938, 0.302], [4.311, 6.264, 4.387], [1.088, 8.587, 7.452], [5.621, 6.203, 5.51]]}}, "structure_relaxed_by_dft": {"cubic_cell_side_angstrom": 10.313, "positions_angstrom": {"C": [[7.838, 0.924, 7.949], [6.372, 8.813, 2.687], [8.081, 6.07, 8.287], [2.536, 2.951, 2.043], [5.404, 1.037, 6.951], [7.295, 9.543, 3.405], [9.594, 5.455, 0.506], [10.084, 3.051, 5.645], [3.746, 2.318, 2.342], [3.707, 0.348, 4.776], [4.442, 4.447, 5.502], [4.146, 4.796, 9.542], [4.099, 0.803, 7.197], [7.88, 4.928, 9.11], [8.748, 1.283, 3.685], [1.759, 10.007, 8.908], [10.258, 7.311, 3.577], [1.112, 3.802, 9.233], [4.598, 5.952, 5.384], [4.339, 8.649, 1.121], [1.407, 5.075, 8.766], [8.217, 4.798, 4.103], [3.044, 3.924, 5.115], [3.747, 6.793, 6.377], [4.751, 6.157, 1.123], [8.861, 1.963, 7.521], [8.015, 10.253, 5.633], [7.307, 6.351, 7.22], [1.201, 9.688, 7.577], [4.698, 4.899, 0.481], [1.957, 5.387, 7.479], [1.767, 2.561, 0.951], [8.568, 1.159, 5.165], [4.12, 1.149, 1.665], [4.06, 3.46, 8.898], [8.27, 3.272, 0.528], [3.206, 0.555, 0.769], [1.138, 5.138, 6.198], [6.402, 1.517, 7.95], [6.375, 1.264, 2.646], [4.486, 7.997, 6.923], [1.009, 3.6, 0.294], [1.922, 4.909, 4.903], [8.057, 9.979, 7.119], [3.175, 6.019, 7.528], [0.472, 4.74, 1.111], [3.403, 8.273, 2.322], [8.527, 4.619, 10.264], [9.111, 2.065, 6.048], [7.706, 0.564, 2.82], [5.147, 7.95, 8.275], [1.926, 10.142, 6.333], [6.029, 2.411, 3.288], [0.114, 4.082, 6.438], [6.236, 8.854, 8.434], [7.356, 7.67, 6.601], [5.368, 0.514, 1.92], [3.161, 0.372, 6.17], [0.365, 7.721, 0.55], [7.635, 9.24, 4.758], [1.161, 9.701, 5.118], [4.676, 2.9, 3.295], [7.511, 7.908, 5.271], [7.207, 8.832, 7.479], [4.692, 7.32, 0.405], [4.606, 7.154, 9.268], [2.715, 9.166, 9.494], [3.45, 9.561, 0.271], [8.218, 7.542, 0.419], [2.07, 1.293, 0.351], [3.904, 5.987, 8.789], [4.214, 3.714, 4.268], [9.506, 6.807, 0.508], [8.418, 0.297, 1.477], [5.488, 9.445, 1.764], [1.34, 0.811, 9.581], [7.234, 5.337, 3.085]], "H": [[0.207, 10.13, 7.514], [4.787, 6.17, 2.206], [2.306, 5.844, 4.498], [8.24, 8.33, 9.975], [8.456, 3.222, 1.601], [0.462, 1.348, 9.259], [1.328, 7.221, 0.613], [6.61, 5.588, 6.877], [8.799, 2.33, 3.385], [1.509, 5.864, 9.501], [3.745, 0.891, 8.218], [0.561, 6.076, 6.084], [8.994, 1.166, 1.178], [7.078, 4.26, 8.796], [2.362, 3.918, 2.495], [1.001, 7.299, 3.319], [6.306, 5.647, 3.565], [10.133, 7.14, 4.642], [3.267, 3.364, 8.165], [3.971, 7.844, 3.149], [9.836, 8.285, 3.335], [4.99, 3.303, 8.357], [3.975, 2.667, 9.64], [2.898, 9.166, 2.686], [5.141, 8.428, 6.169], [9.09, 4.358, 3.618], [1.054, 0.19, 4.382], [8.07, 0.658, 8.988], [1.316, 2.973, 8.569], [8.075, 8.049, 1.377], [8.844, 6.788, 8.563], [0.352, 8.276, 9.918], [8.579, 2.942, 7.92], [9.722, 0.85, 3.417], [9.743, 6.542, 3.008], [3.727, 8.766, 7.095], [0.327, 8.485, 1.331], [8.948, 2.558, 0.048], [2.952, 0.577, 4.028], [4.953, 3.968, 6.339], [6.545, 2.591, 7.757], [6.253, 9.565, 9.26], [2.8, 8.18, 9.067], [2.659, 7.548, 1.996], [4.104, 9.663, 4.55], [6.962, 4.589, 2.34], [8.603, 5.559, 4.78], [7.559, 7.098, 4.562], [0.161, 9.354, 5.38], [5.791, 0.921, 5.942], [2.725, 3.006, 5.62], [1.222, 4.539, 4.146], [9.884, 4.213, 7.366], [6.732, 2.883, 3.957], [7.784, 4.036, 4.754], [2.905, 7.2, 5.803], [6.149, 7.792, 2.978], [7.35, 6.911, 0.248], [7.642, 6.189, 2.54], [5.977, 1.451, 8.957], [4.96, 4.002, 1.026], [9.097, 9.659, 7.294], [1.26, 5.466, 1.357], [0.253, 2.905, 4.68], [7.724, 0.024, 0.683], [9.83, 1.755, 7.976], [1.672, 8.879, 4.609], [9.127, 9.794, 1.611], [4.518, 1.049, 4.644], [0.161, 4.333, 2.085], [7.247, 2.934, 0.34], [4.312, 6.246, 4.368], [1.057, 8.596, 7.467], [5.644, 6.229, 5.469]]}}, "run_times": ["melt and quenches on learned NEPs in LAMMPS, and an anneal on PET-MAD-S 1.6, 6 runs (151 atoms): 6,826 to 8,572 s each on 4 vCPUs (AMD EPYC, Intel Xeon).", "r²SCAN+rVV10 relaxation in VASP, 6 runs (151 atoms): 453 to 2,760 s each on 16 vCPUs (AMD EPYC, Intel Xeon).", "r²SCAN response to a field in VASP, with no result, 3 runs: 342 to 4,105 s each on 16 vCPUs (AMD EPYC).", "r²SCAN+rVV10 elastic constants in VASP, 6 runs (151 atoms): 935 to 4,622 s each on 16 vCPUs (AMD EPYC).", "HSE06 levels in VASP, 4 runs (151 atoms): 79 to 460 s each on 16 vCPUs (AMD EPYC, Intel Xeon).", "r²SCAN optical spectrum in VASP, 4 runs (151 atoms): 402 to 820 s each on 16 vCPUs (AMD EPYC, Intel Xeon).", "r²SCAN response to a field in VASP (151 atoms): 1,336 s on 16 vCPUs (AMD EPYC).", "r²SCAN response to a field in VASP (again, by damped steps, as the Born charges had missed their sum rule) (151 atoms): 2,852 s on 16 vCPUs (Intel Xeon).", "r²SCAN+rVV10 force constants in VASP (151 atoms): 908 s on 16 vCPUs (AMD EPYC)."]}